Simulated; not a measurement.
{"formula": "IrZnIn2", "space_group": "P6_3/mmc", "property": "electric field gradients and quadrupole couplings", "method": {"name": "r²SCAN", "program": "dft", "known_error": "These runs use's own PAW data, which differ from the ground state's."}, "notes": ["The gradients are for atoms at rest. Vzz is the tensor's principal value of largest size. A coupling is the size of eQVzz/h, for the isotope's tabulated quadrupole moment Q (Stone, IAEA, INDC(NDS)-0833, 2021).", "Spin–orbit coupling is left out, which can move the gradients at and beside Ir and In. In our tests it moved some heavy elements' by next to nothing, and Bi's in Bi₂Se₃ by over half."], "caution": "Some of these results are doubtful; see the notes after them.", "values": {"sites": {"Ir": {"Vzz_1e21_V_per_m2": 3.96, "asymmetry": 0.0, "Vzz_axis": "along c (towards a neighbouring In)", "isotope": "191Ir", "quadrupole_coupling_size_MHz": 78.2, "highest_NQR_line_MHz": 39.1}, "Zn": {"Vzz_1e21_V_per_m2": 12.1, "asymmetry": 0.0, "isotope": "67Zn", "quadrupole_coupling_size_MHz": 35.8, "highest_NQR_line_MHz": 10.7}, "In": {"Vzz_1e21_V_per_m2": -6.04, "asymmetry": 0.0, "isotope": "115In", "quadrupole_coupling_size_MHz": 113, "highest_NQR_line_MHz": 18.8}}}, "structure": {"cell": {"a": 4.443, "c": 8.602}, "sites": [["Ir", "2c", "1/3", "2/3", 0.25], ["Zn", "2b", 0, 0, 0.25], ["In", "4f", "1/3", "2/3", 0.5818]], "relaxed_in": "r²SCAN", "starting_structure": "a calculated one from the Alexandria database"}, "ground_state": {"method": "r²SCAN", "program": "dft", "energy_above_hull_meV_per_atom": 54, "magnetic_order": "none"}, "notes_on_the_results": {"notes": ["By Löwdin's projections in the DFT code, Ir's d orbitals hold 8.36 electrons, and dxy + dx²−y² − (dxz + dyz)/2 − dz² is +0.13, with z along the axis of Vzz. These counts move charge from anions to cations, so they compare only between sites with like neighbours, and to about 0.03 electron. A positive imbalance makes Vzz more positive, but uneven p orbitals, which aren't counted, often outweigh it.", "The gradient at Ir is less sure than the known error says.", "At Zn and In, a coarser mesh of k-points may change the gradient by up to a quarter, or by 0.04 × 10²¹ V/m² where it is small."]}, "run_times": {"this_property": ["r²SCAN single point with electric field gradients (8 atoms, 3,610 k-points): 28 s on 4 vCPUs (Intel Xeon).", "r²SCAN single point with electric field gradients on a coarser k-mesh as a check (8 atoms, 1,568 k-points): 64 s on 4 vCPUs (Intel Xeon).", "r²SCAN single point (8 atoms, 726 k-points): 19 s on 4 vCPUs (AMD EPYC).", "Together these used 7.4 vCPU-minutes."]}}